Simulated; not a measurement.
{"formula": "CoSeO4·H2O", "space_group": "C2/c", "property": "magnetic ground state among collinear orders", "method": {"name": "r²SCAN+U (U = 2.3 eV on Co)", "program": "dft", "known_error": "On oxides and halides with a U in our tests, it told rightly whether a magnet has a net moment or is an antiferromagnet in 158 of 184, missed measured ordered moments by 0.3 μB on average, and gave an order to 10 of 11 that really have none. Its competing phases and elements may have used one too. Put on one zero, their energies agreed within 0.13 meV per atom in nine of ten, but about one magnetic run in fifty ended in another state."}, "notes": ["The moments are spins alone, and a site's is that within a sphere whose radius is about 0.4 of its atom's shortest bond.", "In our tests on oxides, the gap in r²SCAN with a U missed measured ones by 0.5 eV on average, and was about as often too wide as too narrow."], "caution": "Some of these results are doubtful; see the notes after them.", "structure": {"cell": {"a": 7.064, "b": 8.055, "c": 7.563, "beta": 116.59}, "sites": [["Co", "4c", 0.25, 0.25, 0], ["H", "8f", 0.0792, 0.0473, 0.7013], ["Se", "4e", 0, 0.4133, 0.25], ["O", "4e", 0, 0.8801, 0.25], ["O", "8f", 0.0108, 0.2977, 0.0765], ["O", "8f", 0.2154, 0.4691, 0.8482]], "relaxed_in": "r²SCAN+U (U = 2.3 eV on Co)", "starting_structure": "a calculated one from the Materials Project"}, "values": {"magnetic_order": "antiferromagnetic", "kind_of_order_is_decided_in_this_method": true, "net_moment_μB_per_formula_unit": 0.0, "site_moments_μB": {"Co": [2.62, -2.62]}, "list_of_orders": [{"order": "the ground state's order (spins opposed in all of the Co–Co pairs at 3.85 Å and all at 5.36 Å)", "energy_meV_per_magnetic_atom": -6.5}, {"order": "spins opposed in half of the Co–Co pairs at 3.85 Å and all at 5.36 Å", "energy_meV_per_magnetic_atom": -4.6}, {"order": "spins opposed in all of the Co–Co pairs at 3.85 Å and half at 5.36 Å", "energy_meV_per_magnetic_atom": -3.7}, {"order": "spins opposed in none of the Co–Co pairs at 3.85 Å and all at 5.36 Å", "energy_meV_per_magnetic_atom": -2.7}, {"order": "parallel spins", "energy_meV_per_magnetic_atom": 0}]}, "ground_state": {"method": "r²SCAN+U", "program": "dft", "energy_above_hull_meV_per_atom": 0}, "notes_on_the_results": {"notes": ["By their coarse meshes of k-points, the list's energies can be several meV off.", "Spins are opposed in all of the Co–Co pairs at 3.85 Å and in all at 5.36 Å. The spins form alternating (100) layers, 3.2 Å apart.", "This is the lowest state found from nine collinear starts. The list's distances and energies, per Co, are from rougher runs with fewer k-points, on the structure relaxed from parallel spins. With the full k-points, and relaxed only where that promised a gain, this state lies 6.5 meV per Co below parallel spins. Relaxing this order promised next to no gain, so its structure is the one to which the parallel start relaxed. The list leaves out further states, from −2.4 up.", "The electrons with a U may settle in several states, and this is the lowest that a search found in this cell."]}}